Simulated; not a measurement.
{"formula": "SrCuZn2Al", "space_group": "Imm2", "property": "electric field gradients and quadrupole couplings", "method": {"name": "r²SCAN", "program": "dft", "known_error": "In our tests on 74 crystals, 83 quadrupole couplings of various elements lay typically 10% from the measured ones, and within 25% four times in five, though small ones can be far off."}, "notes": ["The gradients are for atoms at rest. Vzz is the tensor's principal value of largest size. A coupling is the size of eQVzz/h, for the isotope's tabulated quadrupole moment Q (Stone, IAEA, INDC(NDS)-0833, 2021). A site's number counts its element's sites in the structure's order."], "caution": "Some of these results are doubtful; see the notes after them.", "values": {"sites": {"Sr": {"Vzz_1e21_V_per_m2": 2.12, "asymmetry": 0.15, "isotope": "87Sr", "quadrupole_coupling_size_MHz": 15.6, "highest_NQR_line_MHz": 2.6}, "Cu": {"Vzz_1e21_V_per_m2": 0.72, "asymmetry": 0.38, "Vzz_axis": "along b", "isotope": "63Cu", "quadrupole_coupling_size_MHz": 3.85, "highest_NQR_line_MHz": 1.97}, "Zn1": {"Vzz_1e21_V_per_m2": 1.92, "asymmetry": 0.28, "isotope": "67Zn", "quadrupole_coupling_size_MHz": 5.68, "highest_NQR_line_MHz": 1.68}, "Zn2": {"Vzz_1e21_V_per_m2": -1.47, "asymmetry": 0.44, "isotope": "67Zn", "quadrupole_coupling_size_MHz": 4.35, "highest_NQR_line_MHz": 1.26}, "Al": {"Vzz_1e21_V_per_m2": -0.98, "asymmetry": 0.87, "isotope": "27Al", "quadrupole_coupling_size_MHz": 3.49, "highest_NQR_line_MHz": 0.941}}}, "structure": {"cell": {"a": 4.246, "b": 4.282, "c": 10.776}, "sites": [["Sr", "2a", 0, 0, 0], ["Cu", "2a", 0, 0, 0.3763], ["Zn", "2a", 0, 0, 0.6146], ["Zn", "2b", 0, 0.5, 0.2544], ["Al", "2b", 0, 0.5, 0.7551]], "relaxed_in": "r²SCAN", "starting_structure": "a calculated one from the Alexandria database"}, "ground_state": {"method": "r²SCAN", "program": "dft", "energy_above_hull_meV_per_atom": 71, "magnetic_order": "none"}, "notes_on_the_results": {"notes": ["At Cu, a coarser mesh of k-points changes the gradient by 8%.", "By Löwdin's projections, Cu's d orbitals hold 9.76 electrons, and dxy + dx²−y² − (dxz + dyz)/2 − dz² is −0.01, with z along the axis of Vzz. These counts move charge from anions to cations, so they compare only between sites with like neighbours, and to about 0.03 electron. A positive imbalance makes Vzz more positive, but uneven p orbitals, which aren't counted, often outweigh it.", "At Sr, Zn1, Zn2 and Al, a coarser mesh of k-points may change the gradient by up to a quarter, or by 0.04 × 10²¹ V/m² where it is small.", "Where the asymmetry is near 1, Vzz's sign and axis say little."]}, "run_times": {"this_property": ["r²SCAN single point with electric field gradients (5 atoms, 4,000 k-points): 26 s on 16 vCPUs (AMD EPYC).", "r²SCAN single point with electric field gradients (5 atoms, 1,944 k-points): 33 s on 4 vCPUs (AMD EPYC).", "r²SCAN single point (5 atoms, 864 k-points): 30 s on 4 vCPUs (AMD EPYC).", "Together these used 11 vCPU-minutes."]}}